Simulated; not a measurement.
{"material": "amorphous Lu₀.₆Si₀.₄O₁.₇ on GaN", "family": "amorphous insulators on GaN and silicon carbide", "design": {"channel": "GaN", "host": "Lu", "guest": "Si", "share": 0.4, "nitrogen": 0}, "what": "one periodic stack of amorphous Lu₀.₆Si₀.₄O₁.₇ and GaN(0001), with two interfaces", "formula": "Ga120Lu24H18N120O77Si16", "method": "Quenched from the melt with the learned potential PET-MAD, and partly relaxed in r²SCAN with the channel's inner planes held. The barriers use this stack's line-up, HSE06 edges for the channel, and dielectric-dependent PBE0 edges for the vibrating glass. The channel is two mirrored halves, whose backs are capped with hydrogen and face each other across a gap.", "check_against_measurements": {"summary": "Barriers for holes were compared with 18 photoemission values from three groups, mostly of simple oxides on GaN. A change of insulator within one group's values was 0.63 eV off, against 1.03 eV for predicting no change, but among the metal oxides alone it was hardly better than predicting no change. Barriers for electrons failed the same check (1.6 eV off, no better than no change), and oxynitrides, the interface's own dipole and the other properties are unchecked.", "properties": {"barrier for holes": {"bar": "missed, with an error in a change of 0.63 eV, where 0.5 was allowed and predicting no change gives 1.03", "least_change_taken_as_resolved": "0.65 eV"}}, "failed": {"barrier for electrons": "an error in a change of 1.63 eV, against a bar of 0.50 and 1.60 for predicting no change"}}, "known_limit": "Against 12 measured cases on GaN and SiC, ten of this method's conduction edges were within about 0.8 eV, as often high as low. MgO's was about 3 eV too low, and that of an oxide of Al and Ti 1.5 eV too high. So a change in the barrier for electrons between insulators was no better than predicting none.", "caveats": ["By our own rule, a cell is partly crystallised if its cations' strongest Bragg peak is over half a perfect crystal's. Glassy ones have 0.15 to 0.4 of it, and some lie between.", "The hybrid's gaps of these glasses can miss those of real films by about 2 eV either way. Silica's is 9.9 eV against a measured 8.9 (Afanas'ev and Stesmans, 2000), and MgO's barriers on GaN are 2.3 eV for holes and 0.1 for electrons, against a measured 1.2 and 2.8 (Supardan and colleagues, 2019)."], "quench_ps": 14.1, "partly_crystallised": false, "strongest_bragg_peak_of_the_cations": 0.248, "barriers_ev": {"electrons": 2.82, "holes": 0.82}, "r2scan_gap_at_one_k_point_ev": 1.802, "largest_force_left_ev_angstrom": 0.06, "structure_from_learned_potential": {"lattice_angstrom": [[9.567, 5.524, 0.0], [-9.567, 5.524, 0.0], [0.0, 0.0, 45.962]], "sites_fractional": [["Ga", 0.9939, 0.5003, 0.6106], ["Ga", 0.1601, 0.8319, 0.611], ["Ga", 0.0033, 0.0031, 0.6149], ["Ga", 0.1625, 0.3347, 0.6089], ["Ga", 0.329, 0.6732, 0.611], ["Ga", 0.3323, 0.1716, 0.6094], ["Ga", 0.4961, 0.5015, 0.6105], ["Ga", 0.6668, 0.8303, 0.6072], ["Ga", 0.5051, 0.0005, 0.6114], ["Ga", 0.6643, 0.3318, 0.609], ["Ga", 0.8292, 0.6628, 0.6112], ["Ga", 0.834, 0.1655, 0.607], ["N", 0.1601, 0.6661, 0.5964], ["N", 0.3348, 0.0015, 0.599], ["N", 0.1638, 0.1671, 0.5963], ["N", 0.3305, 0.5052, 0.597], ["N", 0.4991, 0.8332, 0.596], ["N", 0.4986, 0.3362, 0.5963], ["N", 0.6633, 0.6623, 0.5965], ["N", 0.8372, 0.9973, 0.5957], ["N", 0.6658, 0.166, 0.5956], ["N", 0.8306, 0.4997, 0.5953], ["N", 0.9949, 0.834, 0.5981], ["N", 0.9982, 0.3364, 0.5964], ["Ga", 0.1656, 0.6664, 0.5541], ["Ga", 0.3338, 1.0, 0.5547], ["Ga", 0.1652, 0.1657, 0.554], ["Ga", 0.3333, 0.5013, 0.5542], ["Ga", 0.4994, 0.8333, 0.5537], ["Ga", 0.5, 0.334, 0.5537], ["Ga", 0.6665, 0.6654, 0.5537], ["Ga", 0.8352, 0.9994, 0.5536], ["Ga", 0.6661, 0.1664, 0.5534], ["Ga", 0.8335, 0.5004, 0.5536], ["Ga", 0.9989, 0.8339, 0.5549], ["Ga", 0.0002, 0.3345, 0.5535], ["N", 0.0, 0.5, 0.54], ["N", 0.1667, 0.8333, 0.54], ["N", 0.0, 0.0, 0.54], ["N", 0.1667, 0.3333, 0.54], ["N", 0.3333, 0.6667, 0.54], ["N", 0.3333, 0.1667, 0.54], ["N", 0.5, 0.5, 0.54], ["N", 0.6667, 0.8333, 0.54], ["N", 0.5, 0.0, 0.54], ["N", 0.6667, 0.3333, 0.54], ["N", 0.8333, 0.6667, 0.54], ["N", 0.8333, 0.1667, 0.54], ["Ga", 0.0, 0.5, 0.4974], ["Ga", 0.1667, 0.8333, 0.4974], ["Ga", 0.0, 0.0, 0.4974], ["Ga", 0.1667, 0.3333, 0.4974], ["Ga", 0.3333, 0.6667, 0.4974], ["Ga", 0.3333, 0.1667, 0.4974], ["Ga", 0.5, 0.5, 0.4974], ["Ga", 0.6667, 0.8333, 0.4974], ["Ga", 0.5, 0.0, 0.4974], ["Ga", 0.6667, 0.3333, 0.4974], ["Ga", 0.8333, 0.6667, 0.4974], ["Ga", 0.8333, 0.1667, 0.4974], ["N", 0.1667, 0.6667, 0.4835], ["N", 0.3333, 1.0, 0.4835], ["N", 0.1667, 0.1667, 0.4835], ["N", 0.3333, 0.5, 0.4835], ["N", 0.5, 0.8333, 0.4835], ["N", 0.5, 0.3333, 0.4835], ["N", 0.6667, 0.6667, 0.4835], ["N", 0.8333, 1.0, 0.4835], ["N", 0.6667, 0.1667, 0.4835], ["N", 0.8333, 0.5, 0.4835], ["N", 0.0, 0.8333, 0.4835], ["N", 1.0, 0.3333, 0.4835], ["Ga", 0.1667, 0.6667, 0.4409], ["Ga", 0.3333, 1.0, 0.4409], ["Ga", 0.1667, 0.1667, 0.4409], ["Ga", 0.3333, 0.5, 0.4409], ["Ga", 0.5, 0.8333, 0.4409], ["Ga", 0.5, 0.3333, 0.4409], ["Ga", 0.6667, 0.6667, 0.4409], ["Ga", 0.8333, 1.0, 0.4409], ["Ga", 0.6667, 0.1667, 0.4409], ["Ga", 0.8333, 0.5, 0.4409], ["Ga", 0.0, 0.8333, 0.4409], ["Ga", 1.0, 0.3333, 0.4409], ["N", 0.0, 0.5, 0.427], ["N", 0.1667, 0.8333, 0.427], ["N", 0.0, 0.0, 0.427], ["N", 0.1667, 0.3333, 0.427], ["N", 0.3333, 0.6667, 0.427], ["N", 0.3333, 0.1667, 0.427], ["N", 0.5, 0.5, 0.427], ["N", 0.6667, 0.8333, 0.427], ["N", 0.5, 0.0, 0.427], ["N", 0.6667, 0.3333, 0.427], ["N", 0.8333, 0.6667, 0.427], ["N", 0.8333, 0.1667, 0.427], ["Ga", 0.0, 0.5, 0.3844], ["Ga", 0.1667, 0.8333, 0.3844], ["Ga", 0.0, 0.0, 0.3844], ["Ga", 0.1667, 0.3333, 0.3844], ["Ga", 0.3333, 0.6667, 0.3844], ["Ga", 0.3333, 0.1667, 0.3844], ["Ga", 0.5, 0.5, 0.3844], ["Ga", 0.6667, 0.8333, 0.3844], ["Ga", 0.5, 0.0, 0.3844], ["Ga", 0.6667, 0.3333, 0.3844], ["Ga", 0.8333, 0.6667, 0.3844], ["Ga", 0.8333, 0.1667, 0.3844], ["N", 0.1667, 0.6667, 0.3705], ["N", 0.3333, 1.0, 0.3705], ["N", 0.1667, 0.1667, 0.3705], ["N", 0.3333, 0.5, 0.3705], ["N", 0.5, 0.8333, 0.3705], ["N", 0.5, 0.3333, 0.3705], ["N", 0.6667, 0.6667, 0.3705], ["N", 0.8333, 1.0, 0.3705], ["N", 0.6667, 0.1667, 0.3705], ["N", 0.8333, 0.5, 0.3705], ["N", 0.0, 0.8333, 0.3705], ["N", 1.0, 0.3333, 0.3705], ["H", 0.3333, 1.0, 0.3483], ["H", 0.1667, 0.1667, 0.3483], ["H", 0.3333, 0.5, 0.3483], ["H", 0.5, 0.8333, 0.3483], ["H", 0.6667, 0.6667, 0.3483], ["H", 0.6667, 0.1667, 0.3483], ["H", 0.8333, 0.5, 0.3483], ["H", 0.0, 0.8333, 0.3483], ["H", 1.0, 0.3333, 0.3483], ["Ga", 0.9968, 0.4968, 0.0077], ["Ga", 0.1653, 0.834, 0.9992], ["Ga", 0.9985, 0.9985, 0.0013], ["Ga", 0.1679, 0.3324, 0.999], ["Ga", 0.3339, 0.6667, 0.0007], ["Ga", 0.3279, 0.1665, 0.9993], ["Ga", 0.4943, 0.4976, 0.9983], ["Ga", 0.672, 0.831, 0.0006], ["Ga", 0.4971, 0.9989, 0.001], ["Ga", 0.6575, 0.3269, 0.9976], ["Ga", 0.8324, 0.6604, 0.999], ["Ga", 0.8354, 0.1584, 0.0032], ["N", 0.1653, 0.6657, 0.014], ["N", 0.331, 0.0004, 0.0141], ["N", 0.1639, 0.1665, 0.0147], ["N", 0.3311, 0.5006, 0.0139], ["N", 0.5026, 0.8327, 0.0131], ["N", 0.4967, 0.333, 0.013], ["N", 0.6642, 0.6613, 0.0135], ["N", 0.832, 0.9936, 0.0165], ["N", 0.6671, 0.1641, 0.0133], ["N", 0.8266, 0.4901, 0.0142], ["N", 0.9986, 0.8294, 0.0132], ["N", 0.0004, 0.331, 0.0142], ["Ga", 0.1684, 0.6686, 0.0573], ["Ga", 0.3329, 0.0007, 0.0565], ["Ga", 0.1668, 0.1667, 0.0566], ["Ga", 0.3336, 0.4999, 0.0563], ["Ga", 0.5013, 0.8337, 0.0564], ["Ga", 0.4995, 0.3336, 0.0558], ["Ga", 0.6659, 0.6656, 0.056], ["Ga", 0.8331, 0.9983, 0.0579], ["Ga", 0.6664, 0.1669, 0.0563], ["Ga", 0.8302, 0.4986, 0.0571], ["Ga", 0.9998, 0.8327, 0.0561], ["Ga", 0.001, 0.3318, 0.0575], ["N", 0.0, 0.5, 0.0704], ["N", 0.1667, 0.8333, 0.0704], ["N", 0.0, 0.0, 0.0704], ["N", 0.1667, 0.3333, 0.0704], ["N", 0.3333, 0.6667, 0.0704], ["N", 0.3333, 0.1667, 0.0704], ["N", 0.5, 0.5, 0.0704], ["N", 0.6667, 0.8333, 0.0704], ["N", 0.5, 0.0, 0.0704], ["N", 0.6667, 0.3333, 0.0704], ["N", 0.8333, 0.6667, 0.0704], ["N", 0.8333, 0.1667, 0.0704], ["Ga", 0.0, 0.5, 0.113], ["Ga", 0.1667, 0.8333, 0.113], ["Ga", 0.0, 0.0, 0.113], ["Ga", 0.1667, 0.3333, 0.113], ["Ga", 0.3333, 0.6667, 0.113], ["Ga", 0.3333, 0.1667, 0.113], ["Ga", 0.5, 0.5, 0.113], ["Ga", 0.6667, 0.8333, 0.113], ["Ga", 0.5, 0.0, 0.113], ["Ga", 0.6667, 0.3333, 0.113], ["Ga", 0.8333, 0.6667, 0.113], ["Ga", 0.8333, 0.1667, 0.113], ["N", 0.1667, 0.6667, 0.1269], ["N", 0.3333, 1.0, 0.1269], ["N", 0.1667, 0.1667, 0.1269], ["N", 0.3333, 0.5, 0.1269], ["N", 0.5, 0.8333, 0.1269], ["N", 0.5, 0.3333, 0.1269], ["N", 0.6667, 0.6667, 0.1269], ["N", 0.8333, 1.0, 0.1269], ["N", 0.6667, 0.1667, 0.1269], ["N", 0.8333, 0.5, 0.1269], ["N", 0.0, 0.8333, 0.1269], ["N", 1.0, 0.3333, 0.1269], ["Ga", 0.1667, 0.6667, 0.1695], ["Ga", 0.3333, 1.0, 0.1695], ["Ga", 0.1667, 0.1667, 0.1695], ["Ga", 0.3333, 0.5, 0.1695], ["Ga", 0.5, 0.8333, 0.1695], ["Ga", 0.5, 0.3333, 0.1695], ["Ga", 0.6667, 0.6667, 0.1695], ["Ga", 0.8333, 1.0, 0.1695], ["Ga", 0.6667, 0.1667, 0.1695], ["Ga", 0.8333, 0.5, 0.1695], ["Ga", 0.0, 0.8333, 0.1695], ["Ga", 1.0, 0.3333, 0.1695], ["N", 0.0, 0.5, 0.1834], ["N", 0.1667, 0.8333, 0.1834], ["N", 0.0, 0.0, 0.1834], ["N", 0.1667, 0.3333, 0.1834], ["N", 0.3333, 0.6667, 0.1834], ["N", 0.3333, 0.1667, 0.1834], ["N", 0.5, 0.5, 0.1834], ["N", 0.6667, 0.8333, 0.1834], ["N", 0.5, 0.0, 0.1834], ["N", 0.6667, 0.3333, 0.1834], ["N", 0.8333, 0.6667, 0.1834], ["N", 0.8333, 0.1667, 0.1834], ["Ga", 0.0, 0.5, 0.226], ["Ga", 0.1667, 0.8333, 0.226], ["Ga", 0.0, 0.0, 0.226], ["Ga", 0.1667, 0.3333, 0.226], ["Ga", 0.3333, 0.6667, 0.226], ["Ga", 0.3333, 0.1667, 0.226], ["Ga", 0.5, 0.5, 0.226], ["Ga", 0.6667, 0.8333, 0.226], ["Ga", 0.5, 0.0, 0.226], ["Ga", 0.6667, 0.3333, 0.226], ["Ga", 0.8333, 0.6667, 0.226], ["Ga", 0.8333, 0.1667, 0.226], ["N", 0.1667, 0.6667, 0.24], ["N", 0.3333, 1.0, 0.24], ["N", 0.1667, 0.1667, 0.24], ["N", 0.3333, 0.5, 0.24], ["N", 0.5, 0.8333, 0.24], ["N", 0.5, 0.3333, 0.24], ["N", 0.6667, 0.6667, 0.24], ["N", 0.8333, 1.0, 0.24], ["N", 0.6667, 0.1667, 0.24], ["N", 0.8333, 0.5, 0.24], ["N", 0.0, 0.8333, 0.24], ["N", 1.0, 0.3333, 0.24], ["H", 0.3333, 1.0, 0.2621], ["H", 0.1667, 0.1667, 0.2621], ["H", 0.3333, 0.5, 0.2621], ["H", 0.5, 0.8333, 0.2621], ["H", 0.6667, 0.6667, 0.2621], ["H", 0.6667, 0.1667, 0.2621], ["H", 0.8333, 0.5, 0.2621], ["H", 0.0, 0.8333, 0.2621], ["H", 1.0, 0.3333, 0.2621], ["O", 0.7486, 0.9128, 0.7731], ["O", 0.4918, 0.7706, 0.7051], ["O", 0.9511, 0.1585, 0.8277], ["Lu", 0.8247, 0.2924, 0.75], ["O", 0.3305, 0.213, 0.6495], ["Si", 0.4881, 0.0312, 0.7681], ["O", 0.3331, 0.6924, 0.9592], ["O", 0.8505, 0.1321, 0.9638], ["Lu", 0.4332, 0.1277, 0.9308], ["O", 0.0421, 0.0675, 0.722], ["O", 0.6833, 0.8421, 0.867], ["O", 0.5027, 0.6585, 0.9058], ["Lu", 0.1431, 0.1654, 0.9324], ["O", 0.5989, 0.1495, 0.9029], ["Lu", 0.961, 0.1215, 0.6849], ["O", 0.1192, 0.1105, 0.7936], ["Lu", 0.0541, 0.3924, 0.817], ["O", 0.7, 0.6656, 0.7661], ["Lu", 0.9044, 0.8751, 0.876], ["O", 0.2619, 0.4286, 0.807], ["Si", 0.4091, 0.3248, 0.7195], ["O", 0.9397, 0.2672, 0.7135], ["O", 0.652, 0.3924, 0.8721], ["O", 0.7934, 0.6143, 0.6503], ["O", 0.1711, 0.3377, 0.6497], ["O", 0.4651, 0.9774, 0.9604], ["O", 0.3369, 0.0034, 0.855], ["Lu", 0.2281, 0.0495, 0.683], ["O", 0.3495, 0.9462, 0.6829], ["O", 0.9867, 0.0129, 0.962], ["O", 0.7923, 0.7539, 0.7124], ["O", 0.286, 0.314, 0.6954], ["O", 0.1474, 0.8291, 0.6512], ["Si", 0.0317, 0.6304, 0.7691], ["Lu", 0.0306, 0.4829, 0.6986], ["Lu", 0.9003, 0.8791, 0.7492], ["O", 0.9424, 0.5371, 0.7984], ["O", 0.1931, 0.4759, 0.7236], ["O", 0.4804, 0.5172, 0.9585], ["Lu", 0.311, 0.5204, 0.9309], ["O", 0.9609, 0.5184, 0.7416], ["Si", 0.2508, 0.7887, 0.6696], ["O", 0.3916, 0.9078, 0.7454], ["O", 0.3534, 0.8657, 0.9128], ["O", 0.9029, 0.9129, 0.8293], ["Lu", 0.6073, 0.6827, 0.688], ["Lu", 0.7601, 0.5615, 0.7343], ["O", 0.1665, 0.5689, 0.9018], ["Lu", 0.5586, 0.9345, 0.8879], ["Si", 0.0561, 0.4041, 0.8946], ["Si", 0.8037, 0.4786, 0.6614], ["O", 0.178, 0.3468, 0.9596], ["O", 0.7327, 0.0033, 0.6926], ["Lu", 0.1156, 0.284, 0.744], ["Lu", 0.5282, 0.9825, 0.7076], ["O", 0.9571, 0.4913, 0.651], ["O", 0.9891, 0.3736, 0.8622], ["Lu", 0.5105, 0.1221, 0.8267], ["Si", 0.6049, 0.6802, 0.8786], ["O", 0.4573, 0.4939, 0.6519], ["Lu", 0.362, 0.6635, 0.8131], ["Si", 0.5912, 0.4436, 0.8464], ["O", 0.3053, 0.1637, 0.9597], ["Si", 0.2165, 0.0207, 0.8708], ["Si", 0.6239, 0.746, 0.7785], ["Lu", 0.3207, 0.6834, 0.7364], ["O", 0.4679, 0.3061, 0.8299], ["O", 0.7116, 0.4021, 0.7694], ["O", 0.1504, 0.3334, 0.9037], ["O", 0.4638, 0.6858, 0.7673], ["O", 0.1893, 0.6662, 0.7748], ["O", 0.9824, 0.7419, 0.7602], ["O", 0.6759, 0.8373, 0.6483], ["O", 0.0396, 0.0253, 0.6549], ["O", 0.7125, 0.5283, 0.8215], ["Lu", 0.2208, 0.7379, 0.8696], ["O", 0.5331, 0.5475, 0.8567], ["O", 0.3364, 0.3237, 0.7504], ["O", 0.4027, 0.1803, 0.7119], ["O", 0.6191, 0.2731, 0.959], ["O", 0.8381, 0.127, 0.6462], ["O", 0.9056, 0.3458, 0.9117], ["O", 0.5932, 0.7448, 0.8132], ["O", 0.4253, 0.1217, 0.7837], ["O", 0.4188, 0.7892, 0.8549], ["O", 0.7125, 0.0005, 0.9225], ["O", 0.7416, 0.3063, 0.8205], ["Si", 0.3161, 0.3486, 0.661], ["O", 0.9776, 0.2925, 0.7747], ["Lu", 0.7231, 0.9653, 0.8221], ["Si", 0.0317, 0.071, 0.8239], ["O", 0.1408, 0.0919, 0.8514], ["O", 0.6219, 0.1196, 0.7456], ["O", 0.1696, 0.6051, 0.8343], ["O", 0.2683, 0.1105, 0.9011], ["O", 0.1815, 0.6962, 0.6983], ["Lu", 0.7662, 0.2882, 0.87], ["Lu", 0.6759, 0.6467, 0.9389], ["Lu", 0.7437, 0.2042, 0.9373], ["O", 0.816, 0.6182, 0.9612], ["O", 0.6766, 0.3357, 0.6485], ["O", 0.6584, 0.0787, 0.8522], ["O", 0.5424, 0.9837, 0.7972], ["O", 0.5493, 0.4751, 0.713], ["O", 0.5633, 0.0044, 0.6502], ["Lu", 0.3288, 0.2796, 0.7952], ["O", 0.3155, 0.7161, 0.6491], ["O", 0.7428, 0.6813, 0.8936], ["Si", 0.3285, 0.8312, 0.9472], ["O", 0.816, 0.4721, 0.6963], ["Si", 0.771, 0.4454, 0.8023], ["Si", 0.6961, 0.9895, 0.6583], ["Si", 0.8357, 0.9926, 0.9433], ["O", 0.723, 0.8401, 0.9604], ["O", 0.933, 0.0046, 0.9129], ["O", 0.0923, 0.8586, 0.8768], ["O", 0.1908, 0.8281, 0.9597]]}, "structure_after_r2scan": {"lattice_angstrom": [[9.567, 5.524, 0.0], [-9.567, 5.524, 0.0], [0.0, 0.0, 45.962]], "sites_fractional": [["Ga", 0.9966, 0.5021, 0.6104], ["Ga", 0.1604, 0.8321, 0.6109], ["Ga", 0.0058, 0.0052, 0.6148], ["Ga", 0.1653, 0.3368, 0.6097], ["Ga", 0.3308, 0.6754, 0.6111], ["Ga", 0.3339, 0.1733, 0.6099], ["Ga", 0.499, 0.5043, 0.6108], ["Ga", 0.6693, 0.8331, 0.6078], ["Ga", 0.5059, 0.002, 0.6114], ["Ga", 0.6664, 0.3335, 0.6093], ["Ga", 0.8316, 0.6643, 0.6116], ["Ga", 0.8361, 0.1676, 0.607], ["N", 0.1621, 0.6674, 0.5961], ["N", 0.3357, 0.0031, 0.5991], ["N", 0.1662, 0.1697, 0.5963], ["N", 0.3328, 0.5072, 0.5971], ["N", 0.5016, 0.8353, 0.5961], ["N", 0.5006, 0.3382, 0.5965], ["N", 0.666, 0.6651, 0.5968], ["N", 0.8388, 0.9993, 0.5957], ["N", 0.6675, 0.1676, 0.5956], ["N", 0.8327, 0.5014, 0.5953], ["N", 0.9958, 0.8354, 0.5979], ["N", 0.0011, 0.3378, 0.5964], ["Ga", 0.1658, 0.6665, 0.5541], ["Ga", 0.3339, 0.0003, 0.5549], ["Ga", 0.1655, 0.1661, 0.5543], ["Ga", 0.3334, 0.5015, 0.5544], ["Ga", 0.4998, 0.8335, 0.5539], ["Ga", 0.5002, 0.3343, 0.554], ["Ga", 0.6669, 0.6658, 0.554], ["Ga", 0.8353, 0.9995, 0.5538], ["Ga", 0.6662, 0.1666, 0.5536], ["Ga", 0.8337, 0.5006, 0.5537], ["Ga", 0.9988, 0.834, 0.5551], ["Ga", 0.0008, 0.3348, 0.5537], ["N", 0.0, 0.5, 0.54], ["N", 0.1667, 0.8333, 0.54], ["N", 0.0, 0.0, 0.54], ["N", 0.1667, 0.3333, 0.54], ["N", 0.3333, 0.6667, 0.54], ["N", 0.3333, 0.1667, 0.54], ["N", 0.5, 0.5, 0.54], ["N", 0.6667, 0.8333, 0.54], ["N", 0.5, 0.0, 0.54], ["N", 0.6667, 0.3333, 0.54], ["N", 0.8333, 0.6667, 0.54], ["N", 0.8333, 0.1667, 0.54], ["Ga", 0.0, 0.5, 0.4974], ["Ga", 0.1667, 0.8333, 0.4974], ["Ga", 0.0, 0.0, 0.4974], ["Ga", 0.1667, 0.3333, 0.4974], ["Ga", 0.3333, 0.6667, 0.4974], ["Ga", 0.3333, 0.1667, 0.4974], ["Ga", 0.5, 0.5, 0.4974], ["Ga", 0.6667, 0.8333, 0.4974], ["Ga", 0.5, 0.0, 0.4974], ["Ga", 0.6667, 0.3333, 0.4974], ["Ga", 0.8333, 0.6667, 0.4974], ["Ga", 0.8333, 0.1667, 0.4974], ["N", 0.1667, 0.6667, 0.4835], ["N", 0.3333, 1.0, 0.4835], ["N", 0.1667, 0.1667, 0.4835], ["N", 0.3333, 0.5, 0.4835], ["N", 0.5, 0.8333, 0.4835], ["N", 0.5, 0.3333, 0.4835], ["N", 0.6667, 0.6667, 0.4835], ["N", 0.8333, 1.0, 0.4835], ["N", 0.6667, 0.1667, 0.4835], ["N", 0.8333, 0.5, 0.4835], ["N", 0.0, 0.8333, 0.4835], ["N", 1.0, 0.3333, 0.4835], ["Ga", 0.1667, 0.6667, 0.4409], ["Ga", 0.3333, 1.0, 0.4409], ["Ga", 0.1667, 0.1667, 0.4409], ["Ga", 0.3333, 0.5, 0.4409], ["Ga", 0.5, 0.8333, 0.4409], ["Ga", 0.5, 0.3333, 0.4409], ["Ga", 0.6667, 0.6667, 0.4409], ["Ga", 0.8333, 1.0, 0.4409], ["Ga", 0.6667, 0.1667, 0.4409], ["Ga", 0.8333, 0.5, 0.4409], ["Ga", 0.0, 0.8333, 0.4409], ["Ga", 1.0, 0.3333, 0.4409], ["N", 0.0, 0.5, 0.427], ["N", 0.1667, 0.8333, 0.427], ["N", 0.0, 0.0, 0.427], ["N", 0.1667, 0.3333, 0.427], ["N", 0.3333, 0.6667, 0.427], ["N", 0.3333, 0.1667, 0.427], ["N", 0.5, 0.5, 0.427], ["N", 0.6667, 0.8333, 0.427], ["N", 0.5, 0.0, 0.427], ["N", 0.6667, 0.3333, 0.427], ["N", 0.8333, 0.6667, 0.427], ["N", 0.8333, 0.1667, 0.427], ["Ga", 0.0, 0.5, 0.3844], ["Ga", 0.1667, 0.8333, 0.3844], ["Ga", 0.0, 0.0, 0.3844], ["Ga", 0.1667, 0.3333, 0.3844], ["Ga", 0.3333, 0.6667, 0.3844], ["Ga", 0.3333, 0.1667, 0.3844], ["Ga", 0.5, 0.5, 0.3844], ["Ga", 0.6667, 0.8333, 0.3844], ["Ga", 0.5, 0.0, 0.3844], ["Ga", 0.6667, 0.3333, 0.3844], ["Ga", 0.8333, 0.6667, 0.3844], ["Ga", 0.8333, 0.1667, 0.3844], ["N", 0.1667, 0.6667, 0.3705], ["N", 0.3333, 1.0, 0.3705], ["N", 0.1667, 0.1667, 0.3705], ["N", 0.3333, 0.5, 0.3705], ["N", 0.5, 0.8333, 0.3705], ["N", 0.5, 0.3333, 0.3705], ["N", 0.6667, 0.6667, 0.3705], ["N", 0.8333, 1.0, 0.3705], ["N", 0.6667, 0.1667, 0.3705], ["N", 0.8333, 0.5, 0.3705], ["N", 0.0, 0.8333, 0.3705], ["N", 1.0, 0.3333, 0.3705], ["H", 0.3333, 1.0, 0.3483], ["H", 0.1667, 0.1667, 0.3483], ["H", 0.3333, 0.5, 0.3483], ["H", 0.5, 0.8333, 0.3483], ["H", 0.6667, 0.6667, 0.3483], ["H", 0.6667, 0.1667, 0.3483], ["H", 0.8333, 0.5, 0.3483], ["H", 0.0, 0.8333, 0.3483], ["H", 1.0, 0.3333, 0.3483], ["Ga", 0.9987, 0.4981, 0.0072], ["Ga", 0.1672, 0.8344, 0.9988], ["Ga", 0.0002, 0.9993, 0.001], ["Ga", 0.1701, 0.3328, 0.9986], ["Ga", 0.3355, 0.6667, 0.0003], ["Ga", 0.33, 0.1664, 0.9984], ["Ga", 0.4967, 0.4987, 0.9981], ["Ga", 0.674, 0.832, 0.0002], ["Ga", 0.4988, 0.9993, 0.0007], ["Ga", 0.6589, 0.3263, 0.9971], ["Ga", 0.8341, 0.6611, 0.999], ["Ga", 0.8364, 0.1588, 0.0028], ["N", 0.1675, 0.6664, 0.0139], ["N", 0.3327, 0.0006, 0.014], ["N", 0.1664, 0.167, 0.0144], ["N", 0.333, 0.5014, 0.0139], ["N", 0.504, 0.8327, 0.013], ["N", 0.4982, 0.3331, 0.0127], ["N", 0.6662, 0.6627, 0.0136], ["N", 0.8337, 0.9944, 0.0164], ["N", 0.6683, 0.1639, 0.0134], ["N", 0.8281, 0.4904, 0.0141], ["N", 0.0007, 0.8303, 0.0132], ["N", 0.0021, 0.3318, 0.0139], ["Ga", 0.1686, 0.6687, 0.0571], ["Ga", 0.333, 0.001, 0.0561], ["Ga", 0.1672, 0.1668, 0.0562], ["Ga", 0.3338, 0.5, 0.0561], ["Ga", 0.5015, 0.8337, 0.0561], ["Ga", 0.4994, 0.3334, 0.0554], ["Ga", 0.666, 0.6658, 0.0559], ["Ga", 0.8332, 0.9984, 0.0576], ["Ga", 0.6664, 0.1668, 0.0561], ["Ga", 0.8302, 0.4985, 0.0568], ["Ga", 0.0001, 0.833, 0.0559], ["Ga", 0.0011, 0.3319, 0.0571], ["N", 0.0, 0.5, 0.0704], ["N", 0.1667, 0.8333, 0.0704], ["N", 0.0, 0.0, 0.0704], ["N", 0.1667, 0.3333, 0.0704], ["N", 0.3333, 0.6667, 0.0704], ["N", 0.3333, 0.1667, 0.0704], ["N", 0.5, 0.5, 0.0704], ["N", 0.6667, 0.8333, 0.0704], ["N", 0.5, 0.0, 0.0704], ["N", 0.6667, 0.3333, 0.0704], ["N", 0.8333, 0.6667, 0.0704], ["N", 0.8333, 0.1667, 0.0704], ["Ga", 0.0, 0.5, 0.113], ["Ga", 0.1667, 0.8333, 0.113], ["Ga", 0.0, 0.0, 0.113], ["Ga", 0.1667, 0.3333, 0.113], ["Ga", 0.3333, 0.6667, 0.113], ["Ga", 0.3333, 0.1667, 0.113], ["Ga", 0.5, 0.5, 0.113], ["Ga", 0.6667, 0.8333, 0.113], ["Ga", 0.5, 0.0, 0.113], ["Ga", 0.6667, 0.3333, 0.113], ["Ga", 0.8333, 0.6667, 0.113], ["Ga", 0.8333, 0.1667, 0.113], ["N", 0.1667, 0.6667, 0.1269], ["N", 0.3333, 1.0, 0.1269], ["N", 0.1667, 0.1667, 0.1269], ["N", 0.3333, 0.5, 0.1269], ["N", 0.5, 0.8333, 0.1269], ["N", 0.5, 0.3333, 0.1269], ["N", 0.6667, 0.6667, 0.1269], ["N", 0.8333, 1.0, 0.1269], ["N", 0.6667, 0.1667, 0.1269], ["N", 0.8333, 0.5, 0.1269], ["N", 0.0, 0.8333, 0.1269], ["N", 1.0, 0.3333, 0.1269], ["Ga", 0.1667, 0.6667, 0.1695], ["Ga", 0.3333, 1.0, 0.1695], ["Ga", 0.1667, 0.1667, 0.1695], ["Ga", 0.3333, 0.5, 0.1695], ["Ga", 0.5, 0.8333, 0.1695], ["Ga", 0.5, 0.3333, 0.1695], ["Ga", 0.6667, 0.6667, 0.1695], ["Ga", 0.8333, 1.0, 0.1695], ["Ga", 0.6667, 0.1667, 0.1695], ["Ga", 0.8333, 0.5, 0.1695], ["Ga", 0.0, 0.8333, 0.1695], ["Ga", 1.0, 0.3333, 0.1695], ["N", 0.0, 0.5, 0.1834], ["N", 0.1667, 0.8333, 0.1834], ["N", 0.0, 0.0, 0.1834], ["N", 0.1667, 0.3333, 0.1834], ["N", 0.3333, 0.6667, 0.1834], ["N", 0.3333, 0.1667, 0.1834], ["N", 0.5, 0.5, 0.1834], ["N", 0.6667, 0.8333, 0.1834], ["N", 0.5, 0.0, 0.1834], ["N", 0.6667, 0.3333, 0.1834], ["N", 0.8333, 0.6667, 0.1834], ["N", 0.8333, 0.1667, 0.1834], ["Ga", 0.0, 0.5, 0.226], ["Ga", 0.1667, 0.8333, 0.226], ["Ga", 0.0, 0.0, 0.226], ["Ga", 0.1667, 0.3333, 0.226], ["Ga", 0.3333, 0.6667, 0.226], ["Ga", 0.3333, 0.1667, 0.226], ["Ga", 0.5, 0.5, 0.226], ["Ga", 0.6667, 0.8333, 0.226], ["Ga", 0.5, 0.0, 0.226], ["Ga", 0.6667, 0.3333, 0.226], ["Ga", 0.8333, 0.6667, 0.226], ["Ga", 0.8333, 0.1667, 0.226], ["N", 0.1667, 0.6667, 0.24], ["N", 0.3333, 1.0, 0.24], ["N", 0.1667, 0.1667, 0.24], ["N", 0.3333, 0.5, 0.24], ["N", 0.5, 0.8333, 0.24], ["N", 0.5, 0.3333, 0.24], ["N", 0.6667, 0.6667, 0.24], ["N", 0.8333, 1.0, 0.24], ["N", 0.6667, 0.1667, 0.24], ["N", 0.8333, 0.5, 0.24], ["N", 0.0, 0.8333, 0.24], ["N", 1.0, 0.3333, 0.24], ["H", 0.3333, 1.0, 0.2621], ["H", 0.1667, 0.1667, 0.2621], ["H", 0.3333, 0.5, 0.2621], ["H", 0.5, 0.8333, 0.2621], ["H", 0.6667, 0.6667, 0.2621], ["H", 0.6667, 0.1667, 0.2621], ["H", 0.8333, 0.5, 0.2621], ["H", 0.0, 0.8333, 0.2621], ["H", 1.0, 0.3333, 0.2621], ["O", 0.7659, 0.9212, 0.7733], ["O", 0.5015, 0.7881, 0.7031], ["O", 0.9639, 0.1588, 0.8257], ["Lu", 0.8384, 0.2999, 0.7483], ["O", 0.3346, 0.2191, 0.6495], ["Si", 0.4976, 0.0383, 0.7671], ["O", 0.3348, 0.6912, 0.9588], ["O", 0.8534, 0.1339, 0.9636], ["Lu", 0.436, 0.1224, 0.9291], ["O", 0.0687, 0.075, 0.7195], ["O", 0.6909, 0.844, 0.8667], ["O", 0.509, 0.6559, 0.9051], ["Lu", 0.1483, 0.1655, 0.9317], ["O", 0.607, 0.1544, 0.902], ["Lu", 0.9605, 0.1182, 0.6854], ["O", 0.116, 0.0954, 0.7898], ["Lu", 0.0649, 0.3912, 0.8155], ["O", 0.7222, 0.6759, 0.7665], ["Lu", 0.9113, 0.876, 0.876], ["O", 0.2697, 0.4261, 0.8034], ["Si", 0.4302, 0.3352, 0.7191], ["O", 0.9595, 0.2745, 0.7127], ["O", 0.6657, 0.3988, 0.8707], ["O", 0.7987, 0.6162, 0.6507], ["O", 0.1793, 0.346, 0.6505], ["O", 0.4661, 0.9752, 0.9605], ["O", 0.3539, 0.011, 0.855], ["Lu", 0.2286, 0.0612, 0.6851], ["O", 0.3458, 0.9546, 0.6812], ["O", 0.9899, 0.015, 0.9619], ["O", 0.809, 0.7736, 0.7131], ["O", 0.3045, 0.3249, 0.6959], ["O", 0.1387, 0.8202, 0.6504], ["Si", 0.0496, 0.6373, 0.7684], ["Lu", 0.0458, 0.4902, 0.6973], ["Lu", 0.928, 0.896, 0.7509], ["O", 0.9581, 0.5429, 0.7973], ["O", 0.2125, 0.4892, 0.722], ["O", 0.487, 0.5215, 0.9586], ["Lu", 0.3179, 0.5217, 0.9301], ["O", 0.9797, 0.5271, 0.7407], ["Si", 0.2507, 0.7948, 0.6689], ["O", 0.3976, 0.9193, 0.744], ["O", 0.3584, 0.8698, 0.9126], ["O", 0.9141, 0.9133, 0.8297], ["Lu", 0.6206, 0.6974, 0.6893], ["Lu", 0.7816, 0.5767, 0.7337], ["O", 0.1771, 0.5709, 0.9006], ["Lu", 0.5663, 0.939, 0.8864], ["Si", 0.0664, 0.4058, 0.8935], ["Si", 0.8101, 0.4807, 0.6616], ["O", 0.1856, 0.3476, 0.9595], ["O", 0.7355, 0.0178, 0.6927], ["Lu", 0.1379, 0.3, 0.7427], ["Lu", 0.5299, 0.0034, 0.7057], ["O", 0.9629, 0.4936, 0.6506], ["O", 1.0, 0.3709, 0.8612], ["Lu", 0.524, 0.1281, 0.8257], ["Si", 0.6123, 0.6811, 0.8778], ["O", 0.4659, 0.5013, 0.6519], ["Lu", 0.3714, 0.6656, 0.8105], ["Si", 0.6048, 0.4491, 0.8447], ["O", 0.3097, 0.1605, 0.9589], ["Si", 0.2292, 0.0281, 0.8686], ["Si", 0.641, 0.7533, 0.7775], ["Lu", 0.3375, 0.6977, 0.7349], ["O", 0.4818, 0.3114, 0.8284], ["O", 0.7285, 0.4125, 0.768], ["O", 0.1593, 0.3348, 0.9034], ["O", 0.4842, 0.6961, 0.7645], ["O", 0.2079, 0.6741, 0.7744], ["O", 0.0028, 0.7511, 0.7596], ["O", 0.6816, 0.8456, 0.6489], ["O", 0.0448, 0.0309, 0.6544], ["O", 0.7278, 0.5357, 0.8204], ["Lu", 0.2295, 0.7391, 0.8677], ["O", 0.5443, 0.5507, 0.8555], ["O", 0.3542, 0.3272, 0.75], ["O", 0.4253, 0.1917, 0.7104], ["O", 0.623, 0.2718, 0.9588], ["O", 0.842, 0.1318, 0.6461], ["O", 0.9175, 0.351, 0.9111], ["O", 0.603, 0.7488, 0.812], ["O", 0.433, 0.1265, 0.7832], ["O", 0.4285, 0.7945, 0.8538], ["O", 0.7173, 0.0028, 0.9222], ["O", 0.7547, 0.3129, 0.8194], ["Si", 0.3251, 0.3566, 0.6612], ["O", 0.9914, 0.2992, 0.7728], ["Lu", 0.7334, 0.9684, 0.8211], ["Si", 0.0411, 0.0685, 0.8216], ["O", 0.1659, 0.1029, 0.8466], ["O", 0.6317, 0.1291, 0.7451], ["O", 0.1821, 0.6031, 0.8334], ["O", 0.2738, 0.115, 0.8996], ["O", 0.1896, 0.7056, 0.6983], ["Lu", 0.778, 0.2924, 0.8687], ["Lu", 0.6813, 0.6495, 0.9383], ["Lu", 0.7516, 0.2091, 0.936], ["O", 0.8205, 0.621, 0.9613], ["O", 0.6822, 0.3386, 0.6486], ["O", 0.6706, 0.0838, 0.8512], ["O", 0.5511, 0.988, 0.7959], ["O", 0.5681, 0.4876, 0.7132], ["O", 0.5656, 0.0112, 0.6502], ["Lu", 0.3333, 0.2687, 0.7943], ["O", 0.3198, 0.7248, 0.6487], ["O", 0.7504, 0.6836, 0.8933], ["Si", 0.3305, 0.8305, 0.9469], ["O", 0.8256, 0.4723, 0.6964], ["Si", 0.7863, 0.4529, 0.801], ["Si", 0.6985, 0.9971, 0.6585], ["Si", 0.8397, 0.9948, 0.9429], ["O", 0.7265, 0.8421, 0.9603], ["O", 0.9385, 0.007, 0.9127], ["O", 0.1032, 0.867, 0.8744], ["O", 0.1918, 0.8252, 0.9595]]}, "definitions": "The barrier for holes is the channel's valence edge less the insulator's, and that for electrons is the insulator's conduction edge less the channel's. By our own rule, the glass's valence edge passes over one filled level for every 20 anions, which in oxides usually puts it 0.2 to 0.7 eV under the highest, and with nitrogen can put it further. Its conduction edge passes over up to as many empty levels that are spread over fewer than ten atoms.", "run_times": ["r²SCAN and HSE06 on the channel's crystal (4 atoms): 11 s on 16 vCPUs (Intel Xeon).", "melt, quench and vibrations of the glass with PET-MAD, 6 runs (108 atoms): 1,813 to 1,977 s each on 4 vCPUs (AMD EPYC, Intel Xeon).", "r²SCAN relaxation of the glass in the DFT code, 6 runs (108 atoms): 291 to 791 s each on 16 vCPUs (AMD EPYC).", "levels of the glass in the DFT code, once with HSE06 and twice with dielectric-dependent PBE0, 6 runs (108 atoms): 370 to 721 s each on 16 vCPUs (AMD EPYC, Intel Xeon).", "melt and quench of the insulator on the channel with PET-MAD, 10 runs (285 atoms): 726 to 1,690 s each on 16 vCPUs (AMD EPYC, Intel Xeon).", "r²SCAN relaxation of the stack in the DFT code, 10 runs (375 atoms): 449 to 918 s each on 16 vCPUs (AMD EPYC, Intel Xeon)."]}